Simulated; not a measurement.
{"formula": "BiInS3", "space_group": "P2_1/m", "property": "electronic permittivity and Born charges", "method": {"name": "HSE06 perturbation theory, with the ions held, on the structure from r²SCAN+rVV10", "program": "dft", "known_error": "In our tests of HSE06 on 19 crystals without moments, the electronic permittivity was typically 2% from the measured one, and at worst 35% too low."}, "notes": ["Those differ slightly, which adds to the error of any difference between the runs, and can by itself fail a check.", "The indices and the reflectance, at normal incidence, hold well below the gap and above the vibrations, and the polarisability is by Clausius and Mossotti's relation. A single permittivity is a mean over directions, and the single index and the reflectance follow from the mean electronic permittivity. The principal indices are listed lowest first, and the birefringence is their spread.", "Tensors have x along a and y in the plane of a and b, and a Born tensor is that of the atom at its site's listed position, with a row for each direction of the field. An element's sites are numbered in the structure's order.", "The structure's stability wasn't tested in HSE06.", "The values leave out spin–orbit coupling.", "The remaining notes are on the crystal's structure and ground state.", "Without spin–orbit coupling, the gap in r²SCAN+rVV10 of a compound of Pb, Bi or Po can be far wider than the real one, as it is in PbTe and Bi₂Te₃.", "With spin–orbit coupling a gap in r²SCAN+rVV10 is usually too narrow, so it needn't be nearer the real one than the gap without."], "caution": "The crystal's structure or ground state is in some doubt; see the notes after the results.", "values": {"electronic_permittivity": 8.58, "refractive_index": 2.93, "principal_refractive_indices": [2.608, 3.032, 3.123], "birefringence": 0.515, "reflectance_below_the_gap": 0.241, "electronic_polarisability_Å3_per_formula_unit": 21.2, "electronic_permittivity_tensor": [[7.27, 0, -1.08], [0, 9.19, 0], [-1.08, 0, 9.28]], "born_charges_e": [{"site": "Bi", "mean": 4.73, "tensor": [[2.77, 0, -1.16], [0, 5.58, 0], [-1.44, 0, 5.84]]}, {"site": "In", "mean": 4.03, "tensor": [[4.15, 0, -0.3], [0, 4.41, 0], [-0.14, 0, 3.53]]}, {"site": "S1", "mean": -3.31, "tensor": [[-2.12, 0, -0.68], [0, -4.29, 0], [-0.59, 0, -3.51]]}, {"site": "S2", "mean": -2.84, "tensor": [[-3.42, 0, 1.52], [0, -2.15, 0], [1.19, 0, -2.95]]}, {"site": "S3", "mean": -2.62, "tensor": [[-1.39, 0, 0.61], [0, -3.55, 0], [0.98, 0, -2.91]]}]}, "structure": {"cell": {"a": 6.535, "b": 3.887, "c": 9.791, "beta": 92.66}, "sites": [["Bi", "2e", 0.1092, 0.25, 0.3512], ["In", "2e", 0.7436, 0.25, 0.9946], ["S", "2e", 0.0713, 0.25, 0.851], ["S", "2e", 0.4269, 0.25, 0.1474], ["S", "2e", 0.748, 0.25, 0.4799]], "relaxed_in": "r²SCAN+rVV10", "starting_structure": "a calculated one from the Materials Project"}, "ground_state": {"method": "r²SCAN+rVV10", "program": "dft", "energy_above_hull_meV_per_atom": 29, "magnetic_order": "none"}, "notes_on_the_results": {"notes": ["The remaining notes are on the crystal's structure and ground state.", "The crystal lies 29 meV per atom above another structure of this formula, one built by analogy with a form of InSbS₃, in space group Pnma."]}, "run_times": {"this_property": ["HSE06 single point (10 atoms, 24 k-points): 15 s on 16 vCPUs (AMD EPYC).", "HSE06 DFPT permittivity and Born charges with their ground state (10 atoms, 24 k-points): 8.9 min on 16 vCPUs (AMD EPYC).", "HSE06 DFPT permittivity and Born charges with their ground state (10 atoms, 72 k-points, 96-point k-mesh for the field's response in a reduced basis, 960-point k-mesh for the sum of the electric susceptibility, 18-point k-mesh for the exact exchange in that response): 92 min on 32 vCPUs (Intel Xeon).", "r²SCAN DFPT permittivity and Born charges with their ground state (10 atoms, 24 k-points): 31 s on 16 vCPUs (AMD EPYC).", "r²SCAN DFPT permittivity and Born charges with their ground state (10 atoms, 60 k-points, further k-points of its own for the field's response): 39 s on 16 vCPUs (AMD EPYC).", "Together these used 52 vCPU-hours."]}}